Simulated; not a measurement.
{"series": "Exchange of I in CoI2 with a co-reactant, in the gas", "what_changes": "the co-reactant", "about": "These values are gathered from the members' own records, and the series may have further members that aren't given here. A pair of members is compared in the methods that have both. The methods disagree on it if two put it in opposite orders, each by more than any stated margin, and it's otherwise too close to tell if one is within that margin. Signs are counted likewise. A percentage is null where the mean size is within the margin. Agreement between methods doesn't show that they're right.", "quantities": [{"quantity": "the reaction's enthalpy at 298 K, in kJ/mol", "methods_and_checks": ["Single points, in Gaussian bases, on PBE0-D3(BJ) structures, with shared vibrational and spin–orbit terms. CCSD(T) is in a triple-zeta basis, with MP2's correction to quadruple zeta. A member may never have been made. The check that follows covers only the members that are marked as within it. On 30 measured exchange enthalpies (nearly all the mean, per ligand, of replacing all of a centre's halides, methyls or hydrides with HF or water), ωB97M-V is off by a mean of 5 kJ/mol (11%), and passes the marks that were set beforehand."], "members": [{"member": "H2, which leaves H on the centre and gives H–I", "note": "CoI2 has a degenerate ground state, whose spin–orbit lowering (about 6 kJ/mol to first order) is treated only roughly, and may be missed in part or wholly. Every method shares that error. CoHI has a degenerate ground state, whose spin–orbit lowering (about 11 kJ/mol to first order) is treated only roughly, and may be missed in part or wholly. Every method shares that error. Its own record has more doubts.", "ωB97M-V": 162.4, "PBE0-D3(BJ)": 165.1, "r²SCAN-D4": 183.9, "ωB97M(2)": 177.5, "CCSD(T)": 165.5}, {"member": "SiH4, which leaves H on the centre and gives SiH3–I", "note": "CoI2 has a degenerate ground state, whose spin–orbit lowering (about 6 kJ/mol to first order) is treated only roughly, and may be missed in part or wholly. Every method shares that error. CoHI has a degenerate ground state, whose spin–orbit lowering (about 11 kJ/mol to first order) is treated only roughly, and may be missed in part or wholly. Every method shares that error.", "ωB97M-V": 101.5, "PBE0-D3(BJ)": 100.4, "r²SCAN-D4": 117.8, "ωB97M(2)": 115.4, "CCSD(T)": 104.1}, {"member": "NH3, which leaves NH2 on the centre and gives H–I", "note": "CoI2 has a degenerate ground state, whose spin–orbit lowering (about 6 kJ/mol to first order) is treated only roughly, and may be missed in part or wholly. Every method shares that error. CCSD(T) is unsure for CoI(NH2), whose T1 diagnostic is 0.045.", "ωB97M-V": 110.1, "PBE0-D3(BJ)": 112.8, "r²SCAN-D4": 110.9, "ωB97M(2)": 114.3, "CCSD(T)": 108.4}], "agreement": {"margin": 4.0, "all methods": {"on_each_member's_sign": {"agree": 3, "disagree": 0}, "on_each_pair's_order": {"agree": 2, "disagree": 1}}, "PBE0-D3(BJ) against ωB97M-V": {"on_each_member's_sign": {"agree": 3, "disagree": 0}, "on_each_pair's_order": {"agree": 3, "disagree": 0}, "mean_difference": 1.43, "mean_absolute_difference_as_percent_of_the_mean_size": 1.7, "mean_absolute_difference_in_changes_between_members_as_percent_of_their_mean_size": 6.2}, "r²SCAN-D4 against ωB97M-V": {"on_each_member's_sign": {"agree": 3, "disagree": 0}, "on_each_pair's_order": {"agree": 2, "disagree": 1}, "mean_difference": 12.9, "mean_absolute_difference_as_percent_of_the_mean_size": 10.3, "mean_absolute_difference_in_changes_between_members_as_percent_of_their_mean_size": 34.0}, "ωB97M(2) against ωB97M-V": {"on_each_member's_sign": {"agree": 3, "disagree": 0}, "on_each_pair's_order": {"agree": 2, "disagree": 0, "too_close_to_tell": 1}, "mean_difference": 11.1, "mean_absolute_difference_as_percent_of_the_mean_size": 8.9, "mean_absolute_difference_in_changes_between_members_as_percent_of_their_mean_size": 17.9}, "CCSD(T) against ωB97M-V": {"on_each_member's_sign": {"agree": 3, "disagree": 0}, "on_each_pair's_order": {"agree": 3, "disagree": 0}, "mean_difference": 1.33, "mean_absolute_difference_as_percent_of_the_mean_size": 2.0, "mean_absolute_difference_in_changes_between_members_as_percent_of_their_mean_size": 7.9}}}, {"quantity": "the saddle point's enthalpy over the separate reactants at 298 K, in kJ/mol", "methods_and_checks": ["Single points, in Gaussian bases, on PBE0-D3(BJ) structures, with shared vibrational and spin–orbit terms. CCSD(T) is in a triple-zeta basis, with MP2's correction to quadruple zeta. A member may never have been made. The check that follows covers only the members that are marked as within it. A check on 9 measured activation energies (of β-hydride elimination from alkyls of B, Al and Ga, and of the decay of SiH4, Si2H6 and GeH4) missed its marks, as only 5 gave a saddle in PBE0. With ωB97M-V added for such saddles, 9 of the same cases give one, and ωB97M-V is off by a mean of 10 kJ/mol (6.3%), and most on Si2H6, whose saddle lies under its products. Its changes between like molecules are 83% off, and too few are clear for a verdict. Any complex of the two reactants isn't calculated here. Where a Lewis acid meets a base such as NH3 or H2O, the barrier from their complex can be higher by 100 kJ/mol or more."], "members": [{"member": "H2, which leaves H on the centre and gives H–I", "note": "In enthalpy the saddle lies below the separate products, so parting those takes more than this barrier. Oxidative addition followed by reductive elimination, a common path on a centre with d electrons to spare, wasn't searched. CoI2 has a degenerate ground state, whose spin–orbit lowering (about 6 kJ/mol to first order) is treated only roughly, and may be missed in part or wholly. Every method shares that error. The DFT code warned of the saddle in CCSD(T) (other roots), so that method's value is less sure. Its own record has more doubts.", "ωB97M-V": 136.1, "PBE0-D3(BJ)": 133.1, "r²SCAN-D4": 139.2, "ωB97M(2)": 145.7, "CCSD(T)": 137.6}, {"member": "SiH4, which leaves H on the centre and gives SiH3–I", "note": "In enthalpy the saddle lies below the separate products, so parting those takes more than this barrier. Oxidative addition followed by reductive elimination, a common path on a centre with d electrons to spare, wasn't searched. CoI2 has a degenerate ground state, whose spin–orbit lowering (about 6 kJ/mol to first order) is treated only roughly, and may be missed in part or wholly. Every method shares that error. Its own record has more doubts.", "ωB97M-V": 81.7, "PBE0-D3(BJ)": 67.4, "r²SCAN-D4": 68.8, "ωB97M(2)": 85.5, "CCSD(T)": 79.4}], "agreement": {"margin": 4.0, "all methods": {"on_each_member's_sign": {"agree": 2, "disagree": 0}, "on_each_pair's_order": {"agree": 1, "disagree": 0}}, "PBE0-D3(BJ) against ωB97M-V": {"on_each_member's_sign": {"agree": 2, "disagree": 0}, "on_each_pair's_order": {"agree": 1, "disagree": 0}, "mean_difference": -8.65, "mean_absolute_difference_as_percent_of_the_mean_size": 7.9, "mean_absolute_difference_in_changes_between_members_as_percent_of_their_mean_size": 20.8}, "r²SCAN-D4 against ωB97M-V": {"on_each_member's_sign": {"agree": 2, "disagree": 0}, "on_each_pair's_order": {"agree": 1, "disagree": 0}, "mean_difference": -4.9, "mean_absolute_difference_as_percent_of_the_mean_size": 7.3, "mean_absolute_difference_in_changes_between_members_as_percent_of_their_mean_size": 29.4}, "ωB97M(2) against ωB97M-V": {"on_each_member's_sign": {"agree": 2, "disagree": 0}, "on_each_pair's_order": {"agree": 1, "disagree": 0}, "mean_difference": 6.7, "mean_absolute_difference_as_percent_of_the_mean_size": 6.2, "mean_absolute_difference_in_changes_between_members_as_percent_of_their_mean_size": 10.7}, "CCSD(T) against ωB97M-V": {"on_each_member's_sign": {"agree": 2, "disagree": 0}, "on_each_pair's_order": {"agree": 1, "disagree": 0}, "mean_difference": -0.4, "mean_absolute_difference_as_percent_of_the_mean_size": 1.7, "mean_absolute_difference_in_changes_between_members_as_percent_of_their_mean_size": 7.0}}}]}